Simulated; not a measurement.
{"formula": "BaTi4O9", "space_group": "Pmmn", "property": "point defect", "of": {"defect": "F on O's site", "site": ["O", "4e", 0.25, 0.5956, 0.938]}, "method": {"name": "r²SCAN supercell at one k-point, searched from several starting structures in PBEsol, relaxed in VASP, given its energies by single points in our DFT code, corrected for its size, and set against HSE06's band edges, with VASP's changes of energy in a larger supercell of 224 atoms", "program": "VASP 6.6.1 for the supercells' structures, with our DFT code for their energies, our DFT code for the band edges and the permittivity, and pydefect 0.10.1 for the correction", "known_error": "Twenty donors' levels were 0.15 eV from measured ones on average, but the seven deeper than 0.1 eV were 0.4 off and the worst 1.4; formation energies were 0.5 eV off for Schottky and Frenkel pairs, nearly all in halides, and a like calculation of neutral oxygen vacancies was 0.8 eV off; those tests had no larger supercell. All those tests but the oxygen vacancies' had VASP's energies for the supercells, and not our DFT code's. The cells weren't relaxed again in our DFT code, which would usually change the energies only slightly. A capture's relaxation and emission peak are more sensitive to that."}, "notes": ["Only the nearest neighbours are listed, so longer bonds may be left out. An element's sites are numbered in the order in which the structure lists them. In such a compound of Ti, HSE06's gap may be too wide as well as too narrow, and the levels' depths err with it. The edges' error also passes into the formation energies of charged states, and of those with a shallow or localised carrier.", "The remaining notes are on the crystal's structure and ground state.", "In a wide-gap oxide of Ti, V, Nb, Ta, Mo or W, the gap in r²SCAN is typically 0 to 15% below the measured edge of absorption, by our tests."], "caution": "Some of these results are doubtful; see the notes after them.", "values": {"host_band_gap_eV": 4.43, "stable_charges": [1, 0], "further_charges_may_be_stable": true, "transition_levels": [{"charges": "+1/0", "above_valence_band_eV": 3.81, "below_conduction_band_eV": 0.62, "kind": "electron localised at the defect"}], "formation_energy_with_fermi_level_at_valence_band_top_eV": {"+1": -3.38, "0": 0.43}, "formation_energy_with_fermi_level_in_mid_gap_eV": -1.16, "growth_for_these_energies": {"favours_the_defect": "most", "chemical_potentials_from_elements_at_0_K_eV": {"F": -4.5, "O": -3.79}, "in_equilibrium_with": ["the phases into which the crystal would decompose, in its place", "solid Ba₂Ti₉O₂₀ from the Materials Project", "solid Ba₄Ti₁₃O₃₀ from the Materials Project", "solid BaF₂ from the Materials Project", "solid Ba₃Ti₂₀O₄₀ from the Materials Project"]}, "unpaired_electrons": {"+1": 0, "0": 1}, "capture_of_a_carrier": {"charge_before": 0, "captures": "hole", "zero_phonon_line_eV": 3.81, "relaxation_energy_eV": 0.84, "mean_phonon_energy_meV": 84, "huang_rhys_factor": 10.0, "classical_barrier_to_nonradiative_capture_eV": 2.63, "emission_peak_if_radiative_eV": 2.97, "emission_width_at_300_K_eV": 0.65}}, "structure": {"origin_choice": 2, "cell": {"a": 3.786, "b": 14.571, "c": 6.323}, "sites": [["Ba", "2a", 0.25, 0.25, 0.2118], ["Ti", "4e", 0.25, 0.538, 0.695], ["Ti", "4e", 0.25, 0.6284, 0.248], ["O", "2b", 0.25, 0.75, 0.1604], ["O", "4e", 0.25, 0.0104, 0.3485], ["O", "4e", 0.25, 0.0994, 0.7593], ["O", "4e", 0.25, 0.5956, 0.938], ["O", "4e", 0.25, 0.6511, 0.5431]], "relaxed_in": "r²SCAN", "starting_structure": "a calculated one from the Materials Project"}, "ground_state": {"method": "r²SCAN", "program": "our DFT code", "energy_above_hull_meV_per_atom": 9, "magnetic_order": "none"}, "notes_on_the_results": {"notes": ["Charges from +1 to −1 were calculated, in a supercell of 112 atoms whose images lie 9.9 Å apart. There, at one mean-value k-point, away from Γ, VASP relaxed 31 defect structures with PBEsol, and then, with r²SCAN, the best at each charge that the defect held. A relaxation stops, often at its first step in the second functional, once it is predicted to gain under 4 meV more in the first or 8 meV in the second, and that gain is counted. One that runs out of steps may have up to 50 meV left. The size correction (after Kumagai and Oba) uses a static permittivity of 37 to 57 by axis. Each of three sites of O had its own search through the charges. The numbers here are for the site O4, on which the defect costs least in r²SCAN, to within 0.05 eV, at a charge of 0. Of the five sites that O has, only three were calculated.", "Aligned by the mean electrostatic potential, HSE06's valence-band top lies 0.67 eV below r²SCAN's, and its conduction-band bottom 0.55 eV above r²SCAN's, whose gap is 3.21 eV with the supercell's settings. Unless it is said below, a deep level stays put while those edges move, so its depth changes by that edge's shift.", "The formation energies and levels are from single points in our DFT code with r²SCAN, at the same k-point, on the structures that VASP relaxed: the perfect cell's and the defect's at charges of +1, 0 and −1, and also as the trapped electron distorts it. The elements' energies are our DFT code's too, as the chemical potentials are. The structures, the spins, the orbitals that decide which states count, the changes in the larger supercell and the relaxation that follows a capture are VASP's. So are r²SCAN's own gap and band edges above, and the energy by which the perfect crystal traps a carrier, which therefore compares only roughly with the energies here. Any other structure's energy is VASP's, plus the two codes' difference at the nearest of those charges.", "With r²SCAN, VASP also relaxed the states that are stable or nearly so in a larger supercell, of 224 atoms whose images lie 14.7 Å apart, and corrected them likewise. That changed their energies by +0.01 eV at +1 and +0.02 eV at 0 with the electron trapped. The results include those changes, while the structures, the relaxation that follows a capture and any other state's energy are the first cell's. Counting from the valence-band top, the first cell alone gave (+1/0) at 3.81 eV.", "At the level (+1/0) the electron is localised on a single Ti (one with 1 F and 5 O neighbours). Its energy is taken from the orbital that it fills, in the distorted cell with that orbital empty, since r²SCAN would spread it out, and moves with the conduction-band bottom from r²SCAN to HSE06. It isn't known whether the defect can turn negative, since no starting structure put a second electron into the first one's distortion.", "At a charge of +1, it has 2 Ti at 1.93 to 2.18 Å, where O had 2 Ti at 1.75 to 2.02 Å. At a charge of 0 the defect has the localised electron. 82% of its orbital is on one Ti. The Ti's 5 bonds to O, of 1.88 to 2.02 Å, lengthen by between 0.03 and 0.08 Å, and its bond to F, of 1.93 Å, lengthens by 0.06 Å.", "These energies put the crystal 9 meV per atom above its competing phases of other formulas, which is within the functional's error, so it is taken as level with them, which narrows the chemical potentials' range or fixes them.", "At a charge of 0 the defect can capture a hole from the valence-band top, which frees 3.81 eV. The atoms then move, by 1.7 amu^½ Å in mass-weighted distance, and give 0.84 eV to phonons, so the emission peaks at 2.97 eV. Of that relaxation, 0.29 eV is the correction for the cell's size, mostly for the ions' polarisation beyond it. The motion and its forces are only those within the cell. By the forces that set off that motion, the phonons' mean energy is 84 meV, and so the Huang–Rhys factor is 10.0. That makes the band 0.63 eV wide at half its height in the cold, and 0.65 eV at 300 K. The two states' parabolas cross 2.6 eV up, which is the classical barrier to capture without light. Any error in HSE06's gap passes into these energies. Stiff modes rule the phonons' mean energy, so the Huang–Rhys factor is a lower bound. The hole is taken from its band's edge, though by this method it first traps itself in this crystal, by 0.71 eV, which would lower the zero-phonon line by as much. In our tests in GaN, this method's emission peaks were 0.15 to 0.9 eV too low.", "At a charge of −1 the extra electrons spread widely from each of the search's usual starting structures that settled in PBEsol, whose conduction band lies too low. A DX centre isn't ruled out.", "The levels on the other sites are only for information, and are from r²SCAN's energies in the first supercell, counted from HSE06's valence-band top. On O1 it costs 0.35 eV more in mid-gap, and has (+1/0) at 3.90 eV. On O2 it costs 0.58 eV more in mid-gap, and has (+1/0) at 4.06 eV.", "By this method an electron also traps itself in the perfect crystal, by 0.24 eV, so no more than the rest of its depth binds it to the defect.", "F₂ and O₂ are taken as no richer than at 1000 K and 1 bar, and all else is at 0 K. With the Fermi level less than 3.38 eV above the valence-band top its energy is below zero, so it would form until it had pushed the Fermi level back."]}, "run_times": {"this_property": ["Our DFT code, r²SCAN single point, 6 runs: from 21 s (28 atoms, 24 k-points) to 2.4 min (112 atoms, 1 k-point, spin-polarised) on 4 vCPUs, summing to 7.6 min.", "Our DFT code, HSE06 single point with band energies (28 atoms, 18 k-points, bands at 8 k-points): 3.5 min on 16 vCPUs (AMD EPYC).", "Our DFT code, r²SCAN single point with band energies, 2 runs (28 atoms, 64 k-points): 36 s (bands at 4 k-points) and 83 s (bands at 14 k-points) on 4 vCPUs.", "Our DFT code, r²SCAN DFPT Γ-point phonons, permittivity and Born charges with their ground state (28 atoms, 24 k-points, further k-points of its own for the field's response): 1.8 min on 16 vCPUs (Intel Xeon).", "pydefect, finite-size charge corrections, 48 runs: 2 to 11 s each on 4 vCPUs (AMD EPYC), summing to 2.9 min.", "Its runs, timed or not, include those on the perfect crystal, and any on an element, but not those behind its hull of competing phases."]}}